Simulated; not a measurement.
{"formula": "NiHf2N2", "space_group": "I4/mmm", "property": "band gap", "method": {"name": "HSE06, without phonons or spin–orbit coupling", "program": "dft", "known_error": "In our tests HSE06 closed several narrow gaps, of up to 0.3 eV, and an optical one of 0.75 eV. A zero can also be false where the real crystal has a lower symmetry."}, "notes": ["The calculation keeps the crystal's symmetry, so it could miss a gap that needs orbitals or charges to order, or atoms to pair."], "structure": {"cell": {"a": 3.159, "c": 11.702}, "sites": [["Ni", "2a", 0, 0, 0], ["Hf", "4e", 0, 0, 0.3554], ["N", "4e", 0, 0, 0.1646]], "relaxed_in": "r²SCAN", "starting_structure": "a calculated one, made by putting other elements into a structure from the Materials Project or the Crystallography Open Database and relaxing it with the learned potential PET-OMat"}, "values": {"band_gap_eV": 0.0}, "ground_state": {"method": "r²SCAN", "program": "dft", "energy_above_hull_meV_per_atom": 0, "band_gap_eV": 0.0, "band_gap_with_spin_orbit_eV": 0.0, "magnetic_order": "none"}, "run_times": {"this_property": ["HSE06 single point with band energies (5 atoms, 243 k-points, bands at 7 k-points): 86 s on 16 vCPUs (AMD EPYC).", "HSE06 single point (5 atoms, 243 k-points): 19 s on 16 vCPUs (AMD EPYC).", "Together these used 28 vCPU-minutes."]}}